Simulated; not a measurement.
{"formula": "Hg3ZrSe2F6", "space_group": "P-3m1", "property": "spin–orbit splittings at the band edges", "method": {"name": "r²SCAN with spin–orbit coupling", "program": "dft", "known_error": "In our tests on 11 semiconductors with no atom heavier than tellurium, r²SCAN's split-off energies were typically 5% under the measured ones (in Carrier and Wei, arXiv:cond-mat/0403409), while its gaps are usually too narrow, and its spin splittings have had only one test against measurement (Sakano et al., arXiv:1205.3005)."}, "notes": ["The bands, and so the gap, were made self-consistent with spin–orbit coupling, with no atom moved.", "The crystal has an inversion, which with time reversal keeps every level twofold, so no band's spins are split.", "The remaining notes are on the crystal's structure and ground state.", "The gap of a halide in r²SCAN is typically 25 to 35% too narrow, by our tests."], "structure": {"cell": {"a": 7.31, "c": 5.039}, "sites": [["Hg", "3e", 0.5, 0, 0], ["Zr", "1b", 0, 0, 0.5], ["Se", "2d", "1/3", "2/3", 0.2673], ["F", "6i", 0.1321, 0.8679, 0.7252]], "relaxed_in": "r²SCAN", "starting_structure": "a guess, made by putting other elements into another crystal's structure, and relaxing or resizing it with learned potentials"}, "values": {"r²SCAN_gap_without_the_coupling_eV": 3.77, "r²SCAN_gap_with_the_coupling_eV": 3.78, "valence_top_at": "M", "conduction_bottom_at": "Γ", "valence_spin_splitting_meV": 0, "valence_spin_splitting_coefficient_α_eV_Å": 0, "conduction_spin_splitting_meV": 0, "conduction_spin_splitting_coefficient_α_eV_Å": 0}, "ground_state": {"method": "r²SCAN", "program": "dft", "energy_above_hull_meV_per_atom": 0, "magnetic_order": "none"}, "notes_on_the_results": {"notes": ["Without the coupling, neither edge is a threefold level that lies clear of the other bands, so no split-off energy is given."]}, "run_times": {"this_property": ["r²SCAN+SOC single point with band energies (12 atoms, 60 k-points, with a search for the band edges over many further k-points): 8 s on 16 vCPUs (AMD EPYC)."]}}